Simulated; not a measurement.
{"formula": "La3AlSn", "space_group": "C2/m", "property": "Bader charges", "method": {"name": "r²SCAN, with Bader's analysis of the density", "program": "our DFT code", "known_error": "In our tests on over 100 crystals, our DFT code's and VASP's mean charges of an element differed by 0.01 e in the median, and by about 0.3 e at most, in perchlorates, where our DFT code's match a calculation with all the electrons."}, "notes": ["Sites are numbered by element in the order of the structure's list, and are given only where an element's atoms differ by 0.05 e or more.", "A Bader charge is not an oxidation state: in a salt it's usually smaller, and in an alloy it also counts how the atoms share the space.", "Our own script averages the atoms' charges, and gives any maximum of the density on a bond between two like atoms of a non-metal or metalloid to those atoms.", "Electrons between the atoms, as in an electride, count as an atom's unless the density has a maximum there.", "The values leave out spin–orbit coupling.", "The remaining notes are on the crystal's structure and ground state.", "r²SCAN can give a metal moments that are too large, or that the real one lacks, and can choose the wrong order."], "caution": "The crystal's structure or ground state is in some doubt; see the notes after the results.", "structure": {"cell": {"a": 16.828, "b": 4.371, "c": 9.03, "beta": 95.67}, "sites": [["La", "4i", 0.0472, 0, 0.1741], ["La", "4i", 0.2382, 0, 0.8125], ["La", "4i", 0.4051, 0, 0.4456], ["Al", "4i", 0.2136, 0, 0.4342], ["Sn", "4i", 0.3931, 0, 0.0768]], "relaxed_in": "r²SCAN", "starting_structure": "a calculated one from the Alexandria database"}, "values": {"mean_charges_e": {"La": 1.01, "Al": -1.22, "Sn": -1.81}, "charges_of_unlike_sites_e": {"La1": 1.12, "La2": 1.25, "La3": 0.65}, "mean_basin_volumes_Å3": {"La": 30.4, "Al": 31.1, "Sn": 43.0}}, "ground_state": {"method": "r²SCAN", "program": "our DFT code", "energy_above_hull_meV_per_atom": 78, "magnetic_order": "ferromagnetic", "kind_of_order_is_decided_in_this_method": false}, "notes_on_the_results": {"notes": ["The remaining notes are on the crystal's structure and ground state.", "The magnetic order is undecided, since the lowest states are too close to rank with confidence."]}, "run_times": {"this_property": ["Our DFT code, r²SCAN single point with Bader charges (10 atoms, 288 k-points, spin-polarised): 67 s on 16 vCPUs (Intel Xeon)."]}}